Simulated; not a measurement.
{"formula": "LaY2ZrO", "space_group": "P4/mmm", "property": "Bader charges", "method": {"name": "r²SCAN, with Bader's analysis of the density", "program": "our DFT code", "known_error": "In our tests on over 100 crystals, our DFT code's and VASP's mean charges of an element differed by 0.01 e in the median, and by about 0.3 e at most, in perchlorates, where our DFT code's match a calculation with all the electrons."}, "notes": ["A Bader charge is not an oxidation state: in a salt it's usually smaller, and in an alloy it also counts how the atoms share the space.", "Our own script averages the atoms' charges, and gives any maximum of the density on a bond between two like atoms of a non-metal or metalloid to those atoms.", "Electrons between the atoms, as in an electride, count as an atom's unless the density has a maximum there."], "caution": "The crystal's structure or ground state is in some doubt; see the notes after the results.", "structure": {"cell": {"a": 4.732, "c": 5.307}, "sites": [["La", "1a", 0, 0, 0], ["Y", "2e", 0, 0.5, 0.5], ["Zr", "1c", 0.5, 0.5, 0], ["O", "1b", 0, 0, 0.5]], "relaxed_in": "r²SCAN", "starting_structure": "a calculated one from the Alexandria database"}, "values": {"mean_charges_e": {"La": 0.53, "Y": 1.11, "Zr": -1.23, "O": -1.53}, "mean_basin_volumes_Å3": {"La": 27.7, "Y": 20.1, "Zr": 38.1, "O": 12.8}}, "ground_state": {"method": "r²SCAN", "program": "our DFT code", "energy_above_hull_meV_per_atom": 122, "magnetic_order": "ferromagnetic", "kind_of_order_is_decided_in_this_method": false}, "notes_on_the_results": {"notes": ["The remaining notes are on the crystal's structure and ground state.", "DFT often gives a metal weak moments that the real one lacks, so this one's may not be real."]}, "run_times": {"this_property": ["Our DFT code, r²SCAN single point with Bader charges (5 atoms, 720 k-points, spin-polarised): 77 s on 4 vCPUs (Intel Xeon)."]}}